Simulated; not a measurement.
{"formula": "Tl2NiCl3F", "space_group": "Immm", "property": "band gap", "method": {"name": "HSE06, without phonons or spin–orbit coupling, but for the values that name the coupling", "program": "dft", "known_error": "In our tests on 44 magnetic insulators of 3d metals, HSE06 missed the measured gap, mostly an edge of absorption, by 0.7 eV on average, and was usually too wide."}, "notes": ["Whether the gap is direct is judged in the zone of the magnetic cell, which is twice as large as the crystal's primitive cell and folds its bands.", "Excitations within a partly filled d shell can absorb light far below this gap.", "That is with the moments along c, and is only an estimate, since a magnet's band edges may be other states in the two methods.", "The remaining notes are on the crystal's structure and ground state.", "r²SCAN+U can choose the wrong magnetic order, or give one to a crystal that really has none."], "structure": {"cell": {"a": 4.026, "b": 5.015, "c": 16.389}, "sites": [["Tl", "4i", 0, 0, 0.3529], ["Ni", "2a", 0, 0, 0], ["Cl", "2d", 0.5, 0, 0.5], ["Cl", "4i", 0, 0, 0.1467], ["F", "2b", 0, 0.5, 0.5]], "relaxed_in": "r²SCAN+U (U = 2.4 eV on Ni)", "starting_structure": "a calculated one from the Alexandria database"}, "values": {"band_gap_eV": 3.39, "gap_type": "direct", "least_direct_gap_eV": 3.39, "band_gap_with_spin_orbit_eV": 3.36, "sizes_of_the_largest_moments_within_atomic_spheres_μB": {"Ni": 1.69}}, "ground_state": {"method": "r²SCAN+U", "program": "dft", "energy_above_hull_meV_per_atom": 30, "band_gap_eV": 2.62, "band_gap_with_spin_orbit_eV": 2.59, "magnetic_order": "antiferromagnetic"}, "notes_on_the_results": {"notes": ["The gap with spin–orbit coupling is HSE06's, less the 0.03 eV that the coupling takes from the gap in r²SCAN+U on this structure."]}, "run_times": {"this_property": ["HSE06 single point with band energies (14 atoms, 24 k-points, bands at 4 k-points, spin-polarised): 28 s on 16 vCPUs (Intel Xeon)."]}}